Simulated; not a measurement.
{"material": "Fm-3m HfO₂(111), distorted by relaxation, on P6₃/mmc Co(0001)", "what": "A dielectric film's permittivity, and the inverse capacitance of its ideal interface, calculated in r²SCAN+rVV10", "check_against_measurements": "The interface capacitance from this method failed its check against measurements, so it is only an ideal, abrupt interface's and shouldn't be taken for a real device's. On six measured capacitors it did worse than guessing, being about 60 m²/F too low for two of amorphous Al₂O₃, for which sapphire stood in, and from 7 too low to 9 too high for the others. The permittivities were far better than guessing, but also missed the bars that were set beforehand: the static one through a few crystals with soft modes, and the electronic one narrowly.", "cell": {"method": "Both lattices are from r²SCAN+rVV10 in VASP, and the electrode is strained to fit the film. This is the pair's smallest fit, whose faces needn't be those that would grow. The learned potential PET-MAD, with D3's dispersion, relaxed 32 placings and chose the endings and how the two lie. The potential has no spin, so it held the electrode rigid, with stand-ins for any Fe or Co. r²SCAN+rVV10 in our DFT code then relaxed the stack to 0.01 eV/Å, within any symmetry that it nearly had, and with the electrode's last 3 Å held where that potential left it. In DFT the electrode started as a ferromagnet. It wasn't searched for unstable modes, and nothing tests whether the two would react.", "film": {"bulk_lattice_lengths_A": [5.038, 5.038, 5.038], "atoms": 96, "thickness_between_outer_atoms_A": 22.5, "plane_at_the_interface_before_relaxing": "4 O"}, "electrode": {"bulk_lattice_lengths_A": [2.466, 2.466, 4.003], "atoms": 54, "thickness_between_outer_atoms_A": 10.7, "plane_at_the_interface_before_relaxing": "9 Co", "strain_in_the_plane": "−3.7% and −3.7%"}, "shortest_distance_across": "2.01 Å, from the electrode's Co to the film's O"}, "warnings": ["Some of these results are doubtful; see the notes after them."], "definitions": "The permittivity is along the film's normal. For a film of thickness t, 1/C per area is t/(ε ε₀) plus this one interface's inverse capacitance, and a capacitor's other interface adds its own. t counts from where the film would begin if all its atoms had the density of its middle, and each Å by which that plane is moved into the film adds 11.29/ε m²/F. A negative value only means that the film acts thinner than t. The added oxide thickness is the same quantity in Å of SiO₂. The electrode's imperfect screening is included. A small part of that, the Fermi level's rise within its bands, was worked out from its levels outside the program. Here t counts from 0.84 Å above the electrode's highest atom. Our DFT code's own output counts t from the input's dielectric_boundary, midway between the two sides, and lacks that small part, so it prints another value.", "with_relaxed_ions": {"method": "r²SCAN+rVV10, on 4×4 k-points with 0.15 eV of Gaussian smearing. A charged sheet over the film draws in 3×10¹² electrons per cm², and the values come from a straight line through the potential's change in the film. The ions relax in its field, at 0 K, with the film free along its normal and in shear but clamped in its plane. Constant forces cancel those that the first relaxation left.", "program": "Our DFT code (PAW, 500 eV)", "known_error": "The permittivity was a median of 4% from measurements at room temperature, on 39 crystals, but four of the five measured above 30 came out 18 to 110% too high. The inverse capacitance failed its check, and in trials on about 40 stacks a thicker film, a tighter relaxation or an electrode's finer k-mesh moved it by up to 0.8 m²/F, but for one that then fell into another structure.", "warnings": ["Some of these results are doubtful; see the notes after them."], "moment_of_the_cell_bohr_magnetons": 96.4, "errors_from_the_lines_bend_and_any_leak_alone": {"permittivity": 1.0, "inverse_capacitance_m2_per_F": 0.08}, "static_permittivity": 41.0, "inverse_interface_capacitance_m2_per_F": 0.4, "added_oxide_thickness_A": 0.1, "notes_on_the_results": {"warnings": ["The gate stack's results may be inaccurate because the permittivity varies by 2.5% near the middle of the film. Use a thicker film of one material.", "So high a permittivity rests on a soft mode, and is very sensitive to the lattice and the temperature."]}}, "with_frozen_ions": {"method": "r²SCAN+rVV10, on 4×4 k-points with 0.15 eV of Gaussian smearing. A charged sheet over the film draws in 3×10¹² electrons per cm², and the values come from a straight line through the potential's change in the film. The ions are frozen.", "program": "Our DFT code (PAW, 500 eV)", "known_error": "The permittivity was 5% too high on average, against 36 measured crystals. This inverse capacitance wasn't compared with measurements. A k-mesh twice as fine moved it by up to 0.3 m²/F on ten electrodes. VASP repeated it within 0.5 on five of the six stacks that had a value in both codes.", "moment_of_the_cell_bohr_magnetons": 96.4, "errors_from_the_lines_bend_and_any_leak_alone": {"permittivity": 0.002, "inverse_capacitance_m2_per_F": 0.01}, "electronic_permittivity": 4.81, "inverse_interface_capacitance_m2_per_F": -0.6, "added_oxide_thickness_A": -0.2}, "bulk_crystal": {"method": "The dielectric response of the film's bulk crystal in r²SCAN+rVV10, along the film's normal, at 0 K and in a fixed cell", "program": "our DFT code", "known_error": "Against measurements, the electronic value was 5% too high on average (41 crystals). The static one was a median of 5% off (43), but up to 60% too high where a mode is soft, and over three times too high in rutile.", "pressure_at_this_lattice_GPa": 1.4, "static_permittivity": 31.9, "electronic_permittivity": 4.93}, "structure": {"about": "As relaxed above. The first 96 atoms are the film's.", "cell_in_the_plane_A": [[7.125, 0.0], [-3.562, 6.17]], "symbols": "O Hf O O Hf O O Hf O O Hf O O Hf O O Hf O O Hf O O Hf O O Hf O O Hf O O Hf O O Hf O O Hf O O Hf O O Hf O O Hf O O Hf O O Hf O O Hf O O Hf O O Hf O O Hf O O Hf O O Hf O O Hf O O Hf O O Hf O O Hf O O Hf O O Hf O O Hf O O Hf O Co Co Co Co Co Co Co Co Co Co Co Co Co Co Co Co Co Co Co Co Co Co Co Co Co Co Co Co Co Co Co Co Co Co Co Co Co Co Co Co Co Co Co Co Co Co Co Co Co Co Co Co Co Co", "positions_A": "1.78 1.89 40.60; 0.04 2.78 39.67; -3.37 6.95 38.91; -0.17 2.79 37.52; 3.56 6.88 36.78; 1.78 1.81 36.24; 0.20 0.71 34.56; 1.78 1.73 33.82; -0.22 2.79 33.05; 1.78 1.83 31.78; 0.00 2.73 30.88; 0.22 0.71 30.10; -0.21 2.72 28.67; 0.01 0.66 27.92; 1.78 1.76 27.41; 0.21 0.65 25.70; 1.78 1.66 24.93; -0.21 2.74 24.17; 1.78 1.71 22.91; -0.03 2.68 22.00; -3.34 6.86 21.19; -0.27 2.75 19.73; 3.56 6.76 19.12; 1.78 1.65 18.75; 0.12 4.87 40.45; -1.78 5.85 39.65; -1.78 3.87 39.11; -1.78 5.74 37.41; 5.34 3.80 36.80; 0.20 4.88 36.01; -1.78 3.91 34.74; 0.00 4.81 33.83; -1.78 5.67 32.94; 0.21 4.80 31.62; -1.78 5.82 30.89; -1.78 3.84 30.35; -1.78 5.67 28.49; -1.78 3.74 27.90; 0.22 4.80 27.14; -1.78 3.82 25.88; 0.00 4.75 24.98; -1.78 5.58 24.09; 0.20 4.77 22.74; -1.78 5.73 22.02; -1.78 3.74 21.68; -1.78 5.48 19.67; -1.78 3.68 18.68; 0.23 4.81 18.16; 5.34 1.68 40.39; 3.52 2.78 39.67; -0.19 6.95 38.91; 3.73 2.79 37.52; 0.01 6.88 36.78; 5.34 1.60 35.91; 3.37 0.71 34.56; 5.34 1.72 33.84; 3.78 2.79 33.05; 5.34 1.59 31.44; 3.57 2.73 30.88; 3.35 0.71 30.10; 3.77 2.72 28.67; 3.56 0.66 27.92; 5.34 1.51 27.03; 3.36 0.65 25.70; 5.34 1.66 24.97; 3.78 2.74 24.17; 5.34 1.48 22.61; 3.59 2.68 22.00; -0.22 6.86 21.19; 3.83 2.75 19.73; 0.00 6.76 19.12; 5.34 1.34 18.10; 3.44 4.87 40.45; 1.78 5.87 39.74; 1.78 3.70 38.82; 1.78 5.98 37.69; 1.78 3.81 36.77; 3.36 4.88 36.01; 1.78 3.67 34.41; 3.56 4.81 33.83; 1.78 5.92 33.30; 3.36 4.80 31.62; 1.78 5.82 30.85; 1.78 3.59 29.98; 1.78 5.91 28.83; 1.78 3.73 27.93; 3.35 4.80 27.14; 1.78 3.59 25.54; 3.56 4.75 24.98; 1.78 5.84 24.46; 3.36 4.77 22.74; 1.78 5.75 22.01; 1.78 3.48 21.13; 1.78 5.78 19.98; 1.78 3.70 19.10; 3.34 4.81 18.16; 2.97 2.33 6.00; 1.78 1.64 8.08; 2.97 2.32 10.16; 1.78 1.63 12.21; 2.96 2.31 14.37; 1.78 1.63 16.74; 5.34 2.33 6.00; 4.16 1.64 8.08; 5.34 2.32 10.16; 4.15 1.64 12.19; 5.34 2.30 14.22; 4.18 1.64 16.32; 0.59 2.33 6.00; -0.59 1.64 8.08; 0.60 2.32 10.16; -0.58 1.64 12.19; 0.61 2.31 14.37; -0.62 1.64 16.32; 4.16 0.27 6.00; -0.59 5.75 8.08; 4.16 0.26 10.16; -0.60 5.75 12.19; 4.15 0.27 14.28; -0.59 5.72 16.30; 6.53 0.27 6.00; 1.78 5.75 8.08; 6.53 0.26 10.16; 1.78 5.75 12.19; 6.54 0.27 14.28; 1.78 5.75 16.14; 1.78 0.27 6.00; -2.97 5.75 8.08; 1.78 0.27 10.16; -2.96 5.75 12.19; 1.78 0.27 14.37; -2.97 5.72 16.30; 1.78 4.38 6.00; 0.59 3.70 8.08; 1.78 4.38 10.16; 0.60 3.68 12.19; 1.78 4.36 14.27; 0.57 3.71 16.30; 4.16 4.38 6.00; 2.97 3.70 8.08; 4.15 4.38 10.16; 2.96 3.68 12.19; 4.14 4.38 14.21; 2.99 3.71 16.30; -0.59 4.38 6.00; -1.78 3.70 8.08; -0.59 4.38 10.16; -1.78 3.69 12.17; -0.58 4.38 14.21; -1.78 3.69 16.06"}, "notes_on_the_results": {"warnings": ["In the film's middle, bonds have changed by 0.10 Å rms and the spacing by +1.5%. So it is no longer quite the named crystal."]}, "run_times": ["structure search with the learned potential PET-MAD and D3 (150 atoms): 442 s on 16 vCPUs (AMD EPYC).", "r²SCAN+rVV10 relaxation of the stack in our DFT code (150 atoms): 2,032 s on 32 vCPUs (AMD EPYC).", "r²SCAN+rVV10 gating of the stack with frozen ions in our DFT code (150 atoms): 1,555 s on 32 vCPUs (AMD EPYC).", "r²SCAN+rVV10 gating of the stack with relaxed ions in our DFT code (150 atoms): 6,459 s on 60 vCPUs (Intel Xeon).", "r²SCAN+rVV10 dielectric response of the bulk crystal in our DFT code (3 atoms): 16 s on 16 vCPUs (AMD EPYC)."]}